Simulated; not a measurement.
{"formula": "Hf4AlC2O", "space_group": "P-6m2", "property": "optical response and colour of a metal", "method": {"name": "r²SCAN", "program": "dft", "known_error": "In our tests on 21 metals, its reflectance near 633 nm missed the measured one by 4 percentage points in the median, but by 19 to 28 in copper, TiN and AuAl₂, and in an earlier test by 38 in VN."}, "notes": ["The spectrum is that of independent particles, without local fields or spin–orbit coupling. The free electrons' damping isn't calculated, but taken as 0.1 eV. The transitions between bands are smeared by 0.1 eV, and their lifetimes, which would smooth peaks and dips, are left out.", "A reflectance is a flat surface's at normal incidence, and the colour is that of its mirror reflection in daylight. They and ε are means over polarisations. The film is free-standing and has that mean ε, and the sunlight is AM1.5G. The sphere is far smaller than the wavelength, and a value for a range is a mean over photon energy.", "The lowest plasmon is taken as the first energy at which ε₁ rises through zero with an ε₂ under 2, or under 5 if that zero is sharp. The strongest peak of energy loss can lie far higher. Over 8 eV ε₁ often grazes zero, so the plasmon can be many eV wide, and another zero could have counted. Its energy hasn't been tested against measurement."], "values": {"unscreened_plasma_energy_of_free_electrons_eV": 3.02, "least_unscreened_plasma_energy_over_polarisations_eV": 2.07, "polarisation_of_plasmon_and_onset": "across c", "lowest_plasmon_eV": 17.67, "interband_onset_eV": null, "reflectance_percent": {"450 nm": 44, "550 nm": 52, "633 nm": 56, "650 nm": 55}, "permittivity_at_633_nm": {"ε1": 2.1, "ε2": 23}, "interband_ε2": {"0.5 eV": 25, "0.75 eV": 22, "1 eV": 30, "1.25 eV": 26, "1.5 eV": 20, "2 eV": 22, "3 eV": 13, "5 eV": 8.0}, "colour_CIELAB": {"L*": 77, "a*": 2, "b*": 8, "C*": 9}, "sunlight_absorbed_by_an_opaque_piece_percent": 48, "daylight_through_a_10_nm_film_percent": 27, "width_of_hyperbolic_range_eV": 0.0, "absorption_of_a_small_sphere_in_water_um2_per_um3": {"400 to 700 nm": 16, "700 to 1350 nm": 4.6}, "mean_interband_ε2_from_800_to_2500_nm": 25}, "structure": {"cell": {"a": 3.23, "c": 12.705}, "sites": [["Hf", "2g", 0, 0, 0.3792], ["Hf", "2h", "1/3", "2/3", 0.1828], ["Al", "1a", 0, 0, 0], ["C", "2i", "2/3", "1/3", 0.2855], ["O", "1d", "1/3", "2/3", 0.5]], "relaxed_in": "r²SCAN", "starting_structure": "a calculated one from the Open Quantum Materials Database"}, "ground_state": {"method": "r²SCAN", "program": "dft", "energy_above_hull_meV_per_atom": 80, "magnetic_order": "none"}, "notes_on_the_results": {"notes": ["The free electrons' plasma energy is 3.02 eV (3.4 across c and 2.1 along c). The plasmon is given for light polarised across c, where the crystal conducts best. That polarisation's ε₁ first rises through zero at 0.61 eV, but with an ε₂ of 28 that is too damped to count as a plasmon. The lowest zero that is sharp, or has little loss, is the plasmon at 17.67 eV.", "Up to 8 eV, the mean ε₂ of the transitions between bands has local peaks of 30 at 1.0 eV and 8.4 at 5.2 eV. For light polarised across c, the ε₂ of the transitions between bands is already over 1 at 0.3 eV, the lowest energy that is looked at, so no onset is given. A clear window, in which it stays under 1 just above the plasmon, is looked for only where the plasmon lies under 5 eV.", "At 633 nm, by axis, ε is −2.7 + 23i across c and 12 + 24i along c. Depending on the polarisation, it reflects 58% across c and 52% along c, a contrast of 6 points.", "Between 0.5 and 5 eV, a small sphere of it in water absorbs with its most prominent peak at 3.88 eV, where its cross-section for each volume is 44 μm² per μm³ and ε is −0.18 + 7.5i for the polarisation that absorbs most. The sphere's plasmon needs ε₁ near −3.5 and a small ε₂.", "From 2.95 eV to 3.71 eV, ε₁ is negative for one polarisation and positive for another, and that is the widest of several such stretches. But to count as hyperbolic it has to be larger in size than ε₂ in both, and no such range is 0.05 eV wide. Within that stretch it comes nearest at 3.60 eV, where ε is −0.59 + 8.4i across c and 1.4 + 11i along c."]}, "run_times": {"this_property": ["r²SCAN single point with independent-particle optics (8 atoms, 784 k-points, 117 bands, k·p interpolation between the k-points): 89 s on 4 vCPUs (AMD EPYC)."]}}